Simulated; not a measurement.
{"material": "amorphous Ge₂₆Se₆₉Te₅", "family": "selector and phase-change alloys", "design": {"base": "Se", "second": "Ge", "second_percent": 26, "third": "Te", "third_percent": 5, "fourth": null, "fourth_percent": 0}, "nominal_atomic_percent": {"Ge": 26.0, "Se": 69.0, "Te": 5.0}, "method": "A learned potential (a NEP) cooled 6 melts of about 100 atoms (starting temperature 1200 K) at 0.7 K/ps, under 0.3 GPa, and another, PET-MAD, annealed them. r²SCAN+rVV10 then relaxed each glass's atoms and volume at 0 K. The melts were cooled under a load, which was chosen to bring six trial glasses near their measured densities. So fast a quench leaves more disorder than a real glass has, and the composition may really crystallise or unmix. VASP then calculated the cells in r²SCAN+rVV10 at one k-point, without spin. A cell counts as relaxed if no force is over 0.15 eV/Å. A learned potential proposes how the ions follow a strain or a field, and directions in which it slides are pinned. That can leave one cell's modulus a fifth too high. The moduli are Voigt's averages, an upper bound. Neighbours are counted within 0.4 Å of the sum of their covalent radii but not across four-membered rings, and their means are over the atoms. The mean bond length averages each kind of bond's median. The formation energy is from the elements' crystals and molecules, whose runs had their own cutoff and k-meshes, with no correction. The electrons' responses are plain r²SCAN's. The spectrum is of independent electrons on a finer mesh, with the empty bands raised by HSE06's shift. Tauc's line is fitted where α is 100,000 to 400,000 per cm. The index is at 1550 nm, from that spectrum alone. The index leaves out the defects' absorption, below the Tauc gap or under 0.25 eV in r²SCAN. A nearly gapless cell's index can be a fifth from the others'.", "check_against_measurements": {"summary": "Against measurements on chalcogenide films and glasses, this method's mean error, and its root-mean-square error in a change, were: density 3% low and 4% (32 cases, and 1 with no value); Young's modulus 14% low and 20% (32 cases); index 7% high and 11% (18 cases); dielectric constant κ 4% high and 24% (8 cases, and 2 with no value); Tauc gap 22% low and 29% (27 cases). Over amorphous materials of all sorts, they were 1% high and 2% for 50 bond lengths, and 1% high and 13% for 53 coordination numbers. Between like materials the Tauc gap did no better than predicting no change. There were too few cases to judge dielectric constant κ. No formation energy or thermal conductivity was compared.", "properties": {"density": {"bar": "met", "least_change_taken_as_resolved": "10%"}, "Young's modulus": {"bar": "missed, with an error in a change of 20%, against a bar of 13% and 44% for predicting no change", "least_change_taken_as_resolved": "22%"}, "refractive index": {"bar": "missed, with an error in a change of 11%, against a bar of 3.5% and 22% for predicting no change", "least_change_taken_as_resolved": "13%"}, "mean bond length": {"bar": "missed, with an error in a change of 2.7% among films, against a bar of 2% and 22% for predicting no change", "least_change_taken_as_resolved": "4%"}, "mean coordination number": {"bar": "missed, with an error in a change of 13% (15% among films), against a bar of 10% and 69% for predicting no change", "least_change_taken_as_resolved": "17%"}}, "failed": {"Tauc gap, between like materials": "an error in a change of 29%, against a bar of 9% and 24% for predicting no change"}}, "remarks": ["Tauc's line is fitted to the cells' mean r²SCAN spectrum of independent electrons, raised by that much, where α is 100,000 to 400,000 cm⁻¹."], "density_g_per_cm3": {"mean": 4.202, "standard_error": 0.025, "cells": 6}, "youngs_modulus_gpa": {"mean": 13.83, "standard_error": 0.4, "cells": 6}, "refractive_index": {"mean": 2.497, "standard_error": 0.031, "cells": 4}, "static_dielectric_constant": {"mean": 8.545, "standard_error": 0.644, "cells": 4}, "tauc_gap_ev": {"mean": 1.774, "standard_error": 0.026, "cells": 4}, "mean_coordination": {"mean": 2.54, "standard_error": 0.013, "cells": 6}, "mean_bond_length_angstrom": {"mean": 2.395, "standard_error": 0.002, "cells": 6}, "formation_energy_ev_per_atom": {"mean": -0.151, "standard_error": 0.003, "cells": 6}, "reuss_lower_bound_on_youngs_modulus_gpa": 12.31, "neighbours": {"Ge": {"Se": {"number": 3.929, "median_distance_angstrom": 2.38}, "Te": {"number": 0.051, "median_distance_angstrom": 2.598}}, "Se": {"Ge": {"number": 1.481, "median_distance_angstrom": 2.38}, "Se": {"number": 0.401, "median_distance_angstrom": 2.361}, "Te": {"number": 0.13, "median_distance_angstrom": 2.563}}, "Te": {"Ge": {"number": 0.267, "median_distance_angstrom": 2.598}, "Se": {"number": 1.8, "median_distance_angstrom": 2.563}, "Te": {"number": 0.2, "median_distance_angstrom": 2.756}}}, "spectrum": {"note": "Near and below the gap it includes the defect states that so fast a quench leaves.", "photon_energy_ev": [0.8, 1.3, 1.8, 2.3, 2.8, 3.3, 3.8, 4.3, 4.8], "epsilon_2": [0.0, 0.033, 0.438, 1.659, 3.69, 5.705, 6.228, 5.401, 5.903]}, "notes_on_the_results": {"remarks": ["HSE06's highest filled and lowest empty levels at Γ, which may be a defect's, lie 1.25, 1.82, 1.82, 1.54 eV apart in the cells. It puts the six levels on each side of the gap 0.59 eV further apart, on average, than r²SCAN does.", "The cells' own indices are 2.482, 2.477, 2.441, 2.584, and those cells' mean density is 4.211 g/cm³."]}, "run_times": ["melt and quench on a learned NEP in LAMMPS, and an anneal on PET-MAD-S 1.6, 6 runs (100 atoms): 818 to 937 s each on 4 vCPUs (AMD EPYC, Intel Xeon).", "r²SCAN+rVV10 relaxation in VASP, 6 runs (100 atoms): 392 to 1,529 s each on 16 vCPUs (AMD EPYC, Intel Xeon).", "r²SCAN response to a field in VASP, 4 runs (100 atoms): 997 to 1,492 s each on 16 vCPUs (AMD EPYC, Intel Xeon).", "r²SCAN+rVV10 force constants in VASP, 4 runs (100 atoms): 456 to 1,003 s each on 16 vCPUs (AMD EPYC, Intel Xeon).", "r²SCAN+rVV10 elastic constants in VASP, 6 runs (100 atoms): 509 to 1,298 s each on 16 vCPUs (AMD EPYC, Intel Xeon).", "HSE06 levels in VASP, 4 runs (100 atoms): 143 to 209 s each on 16 vCPUs (AMD EPYC).", "r²SCAN optical spectrum in VASP, 4 runs (100 atoms): 423 to 644 s each on 16 vCPUs (AMD EPYC, Intel Xeon)."]}